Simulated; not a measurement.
{"formula": "AlN", "crystal": "AlN", "space_group": "P6_3mc", "property": "how much a point defect lowers the lattice thermal conductivity", "of": {"defect": "Co on Al's site", "site": "2b (0.3333, 0.6667, 0.0017)", "charge": 0, "unpaired_electrons": 4, "guest's_distance_from_that_site_in_r²SCAN_Å": 0.02, "masses_amu": {"Co": 58.9, "Al": 27.0}, "1e20_per_cm3_as_percent_of_the_atoms": 0.1}, "series": ["Defects on Al's site in AlN, at a charge of 0, as scatterers of heat", "Co on Al's site in AlN, at each charge, as a scatterer of heat", "Co on Al's site in different crystals, at a charge of 0, as a scatterer of heat"], "method": {"programs": "VASP 6.6.1 for the forces, phono3py 4.13 for three-phonon scattering and the Boltzmann equation, FourPhonon 1.3 for four-phonon scattering, and our own scripts for the sum over the three lowest branches, isotope scattering (by Tamura's formula), relaxations, force constants and T-matrix", "steps": ["The defect's spin and starting structure were taken from a separate search of ours in VASP, among several structures. By that search's energies in r²SCAN, set against HSE06's band edges, this is its stable charge for Fermi levels from 1.18 to 2.48 eV above the valence-band top, in a gap of 5.6 eV.", "It was relaxed in r²SCAN in supercells of 72 and 192 sites, and from r²SCAN's structure in HSE06 and in PBEsol in 72, each at that method's own lattice constants, with its spin held. Since one k-point can distort a defect in the small supercell, r²SCAN relaxed it there with 3 symmetric ones, and the force that one alone then leaves was taken out of the other two methods' relaxations. Its distances and stretching constants are given for the large supercell in r²SCAN, and for the small one in the other two. ", "In each of those, force constants were calculated for the guest and its first neighbours, and for any far-moved or spin-bearing atoms and their neighbours, by moves of ±0.02 Å, with symmetry used for equivalent atoms. In r²SCAN's small supercell that was done for the nearest 18 atoms, out to about the second neighbours, and every method takes the outer ones' part from there. HSE06 and PBEsol take the change from the small supercell to the large one from r²SCAN. Further out, to about 9 Å, the change in the force constants comes from the defect's strain and the pure crystal's third-order constants.", "Each phonon's rate of scattering is the T-matrix's, which holds to all orders for one defect in an endless crystal (after Mingo and others, 2010). It's averaged over the defect's orientations, multiplied by the concentration, and added to the phonon's other rates. A rate that is given for a frequency is a weighted mean over the phonons within about 12% of it, each scaled to it as the fourth power (or within about 20% and as the square, for the pure crystal's). So near a sharp resonance it can be far from the rate at that very frequency. Mass and bonds interfere, so their separate parts don't add up to the whole. A resonance here is a frequency at which one scattering channel's phase shift rises through an odd multiple of π/2, where that channel scatters as strongly as it can. It may be sharp or very broad, and is counted only if the shift goes on by at least 0.1π before it falls back. The shifts are found with the crystal's spectrum smoothed over about 0.2% of its highest frequency, so a resonance that needs a sharper feature of that spectrum, such as a flat band's edge, isn't counted. In 200 tests on coarser grids of frequencies and wavevectors, 96% gave the same result within 3%. In the others the lowest resonance moved by up to 60%, or was found on only one grid.", "The pure crystal was relaxed in each method, at 0 K and with no thermal expansion. HSE06's was relaxed in r²SCAN with the hybrid's change in the forces and stress added, as found in a supercell of 72 atoms.", "Its harmonic force constants come from moving each atom by ±0.02 Å, in r²SCAN in a supercell of 192 atoms. HSE06's and PBEsol's are those, plus the method's own difference from r²SCAN in 72 atoms. Each supercell has one k-point, away from Γ, and a cutoff of 420 eV. The dipoles' long-range part has VASP's Born charges in PBEsol, and the electronic permittivity in r²SCAN from our DFT code. It's multiplied by 1.01 in HSE06 and 0.92 in PBEsol, as fitted to their distant force constants.", "Its third- and fourth-order constants were fitted to the forces in small, randomly shaken supercells, in r²SCAN and in PBEsol. HSE06 has no fit of its own. It takes r²SCAN's, with the third order multiplied by 0.99, the ratio of the two methods' cubic forces in one shaken supercell.", "The conductivity is the lattice's alone, with three-phonon, four-phonon and natural isotope scattering, and is a mean over directions unless one is named. Relaxation times were summed over a mesh of 10,625 wavevectors, except in the three lowest branches, which our own script summed over 6,000 distinct ones that crowd towards Γ. There the three- and four-phonon rates are interpolated, with the three-phonon ones near Γ calculated on meshes two and four times as fine. For longer waves than were calculated, both are taken to fall as the square of the frequency. What the full solution of the Boltzmann equation adds to the relaxation times' result was taken from a mesh of 2,025 wavevectors, and the tunnelling between branches was added."], "known_error": "This method missed our pass mark against measurements at 300 K. For 11 impurities that give few free carriers, r²SCAN's added thermal resistivity is typically off by a factor of 1.6, either way, where the mark was 1.5. The worst three are off by 2.5 to 3, and the conductivity itself typically by 22%. Of 21 pairs of their samples that differ clearly, 15 are in the right order. A twelfth impurity gave no result. The change in the force constants is cut off beyond the nearest atoms, in every method alike. Against r²SCAN's own forces for a frozen sound wave, on ten dopants, that put the bonds' part of the scattering off by about 10% in the middle of the acoustic band, and by a typical factor of 1.5 (2.7 at worst) at the lowest frequencies tested, either way. Against published calculations of 12 defects, r²SCAN's added resistivity is within 40% for nine. For three shallow dopants it's about two to four times smaller than theirs, which we haven't explained."}, "results": {"r²SCAN": {"mean_conductivity_at_300_K_W_per_m_K": {"pure": 339, "1e17 per cm³": 338, "1e18 per cm³": 332, "1e19 per cm³": 288, "1e20 per cm³": 169, "1e21 per cm³": 64.4}, "defects_per_cm3_that_lower_it_by": {"a tenth": 5.8e+18, "half": 9.9e+19}, "with_1e20_defects_per_cm3": {"fall_at_300_K_percent": 50, "added_thermal_resistivity_at_300_K_m_K_per_kW": 3.0, "conductivity_at_300_K_with_part_of_the_scattering_W_per_m_K": {"the change of mass alone": 214, "the change of the bonds alone": 247}, "other_conductivities_W_per_m_K": {"across c, at 300 K": {"pure": 347, "with_defects": 169}, "along c, at 300 K": {"pure": 324, "with_defects": 169}, "at 200 K": {"pure": 724, "with_defects": 256}, "at 400 K": {"pure": 219, "with_defects": 129}, "at 600 K": {"pure": 129, "with_defects": 88.8}, "with boundaries that limit free paths to 20 nm, at 300 K": {"pure": 36.8, "with_defects": 29.8}, "with boundaries that limit free paths to 100 nm, at 300 K": {"pure": 103, "with_defects": 62.6}, "with boundaries that limit free paths to 1000 nm, at 300 K": {"pure": 227, "with_defects": 106}}, "below_which_half_of_the_heat_is_carried_by_relaxation_times_at_300_K": {"frequency_THz": {"pure": 5.4}, "free_path_nm": {"pure": 280}}, "mean_scattering_rates_of_phonons_at_300_K_per_ns": {"2 THz": {"by_the_defects": 0.37, "by_their_mass_alone": 0.18, "by_their_bonds_alone": 0.11, "in_the_pure_crystal": 3.2}, "3 THz": {"by_the_defects": 3.1, "by_their_mass_alone": 1.1, "by_their_bonds_alone": 0.56, "in_the_pure_crystal": 7.0}, "4 THz": {"by_the_defects": 34, "by_their_mass_alone": 4.8, "by_their_bonds_alone": 1.8, "in_the_pure_crystal": 13}, "6 THz": {"by_the_defects": 130, "by_their_mass_alone": 72, "by_their_bonds_alone": 35, "in_the_pure_crystal": 32}, "8 THz": {"by_the_defects": 72, "by_their_mass_alone": 55, "by_their_bonds_alone": 56, "in_the_pure_crystal": 63}, "12 THz": {"by_the_defects": 77, "by_their_mass_alone": 45, "by_their_bonds_alone": 42, "in_the_pure_crystal": 150}}}, "lowest_resonance": {"frequency_THz": 4.8}, "the_guest's_neighbours": [{"to": "3 N", "distance_Å": 1.94, "stretching_constant_eV_per_Å2": 7.1}, {"to": "1 N", "distance_Å": 1.97, "stretching_constant_eV_per_Å2": 5.6}], "Al's_neighbours_in_the_pure_crystal": [{"to": "3 N", "distance_Å": 1.89, "stretching_constant_eV_per_Å2": 9.0}, {"to": "1 N", "distance_Å": 1.9, "stretching_constant_eV_per_Å2": 8.2}], "principal_stiffnesses_against_moving_that_atom_alone_eV_per_Å2": {"Co": [11.6, 13.1, 19.9], "Al in the pure crystal": [20.8, 23.0, 23.0]}}, "HSE06": {"mean_conductivity_at_300_K_W_per_m_K": {"pure": 334, "1e17 per cm³": 334, "1e18 per cm³": 327, "1e19 per cm³": 285, "1e20 per cm³": 169, "1e21 per cm³": 64.2}, "defects_per_cm3_that_lower_it_by": {"a tenth": 5.9e+18, "half": 1e+20}, "with_1e20_defects_per_cm3": {"fall_at_300_K_percent": 49, "added_thermal_resistivity_at_300_K_m_K_per_kW": 2.9, "conductivity_at_300_K_with_part_of_the_scattering_W_per_m_K": {"the change of mass alone": 212, "the change of the bonds alone": 245}, "other_conductivities_W_per_m_K": {"across c, at 300 K": {"pure": 342, "with_defects": 169}, "along c, at 300 K": {"pure": 320, "with_defects": 170}, "at 200 K": {"pure": 712, "with_defects": 255}, "at 400 K": {"pure": 216, "with_defects": 129}, "at 600 K": {"pure": 127, "with_defects": 88.6}, "with boundaries that limit free paths to 20 nm, at 300 K": {"pure": 36.8, "with_defects": 29.9}, "with boundaries that limit free paths to 100 nm, at 300 K": {"pure": 102, "with_defects": 62.9}, "with boundaries that limit free paths to 1000 nm, at 300 K": {"pure": 224, "with_defects": 107}}, "below_which_half_of_the_heat_is_carried_by_relaxation_times_at_300_K": {"frequency_THz": {"pure": 5.3}, "free_path_nm": {"pure": 280}}, "mean_scattering_rates_of_phonons_at_300_K_per_ns": {"2 THz": {"by_the_defects": 0.4, "by_their_mass_alone": 0.18, "by_their_bonds_alone": 0.14, "in_the_pure_crystal": 3.3}, "3 THz": {"by_the_defects": 3.2, "by_their_mass_alone": 1.1, "by_their_bonds_alone": 0.69, "in_the_pure_crystal": 7.1}, "4 THz": {"by_the_defects": 30, "by_their_mass_alone": 4.9, "by_their_bonds_alone": 2.2, "in_the_pure_crystal": 14}, "6 THz": {"by_the_defects": 130, "by_their_mass_alone": 74, "by_their_bonds_alone": 33, "in_the_pure_crystal": 32}, "8 THz": {"by_the_defects": 73, "by_their_mass_alone": 54, "by_their_bonds_alone": 53, "in_the_pure_crystal": 65}, "12 THz": {"by_the_defects": 71, "by_their_mass_alone": 45, "by_their_bonds_alone": 34, "in_the_pure_crystal": 150}}}, "lowest_resonance": {"frequency_THz": 4.9}, "the_guest's_neighbours": [{"to": "1 N", "distance_Å": 1.92, "stretching_constant_eV_per_Å2": 7.7}, {"to": "2 N", "distance_Å": 1.94, "stretching_constant_eV_per_Å2": 7.0}, {"to": "1 N", "distance_Å": 1.96, "stretching_constant_eV_per_Å2": 5.9}], "Al's_neighbours_in_the_pure_crystal": [{"to": "3 N", "distance_Å": 1.89, "stretching_constant_eV_per_Å2": 8.8}, {"to": "1 N", "distance_Å": 1.9, "stretching_constant_eV_per_Å2": 7.9}], "principal_stiffnesses_against_moving_that_atom_alone_eV_per_Å2": {"Co": [12.7, 13.5, 20.7], "Al in the pure crystal": [20.6, 22.8, 22.8]}}, "PBEsol": {"no_result": "Relaxed in PBEsol, in the small supercell, its highest filled level lies only 0.01 eV below the lowest empty one of that spin. Its vibrations would then mix those levels, which force constants don't describe."}}, "agreement": "At 300 K, 1e20 of these defects per cm³ lower the mean conductivity by 50% in r²SCAN and 49% in HSE06. So the methods agree closely on the added resistivity, whose largest value is 1.01 times the smallest. Beside that of the Al that it replaces, the guest's mean stiffness is 33% lower in r²SCAN and 29% lower in HSE06. In r²SCAN and HSE06 the change of mass alone scatters more than that of the bonds. The lowest resonance is at 4.8 THz in r²SCAN and 4.9 THz in HSE06.", "structure": {"host": {"cell_in_Å": {"r²SCAN": {"a": 3.105, "c": 4.976}, "HSE06": {"a": 3.104, "c": 4.975}, "PBEsol": {"a": 3.113, "c": 4.982}}, "sites_in_r²SCAN": [["Al", "2b", 0.3333, 0.6667, 0.0017], ["N", "2b", 0.3333, 0.6667, 0.3833]], "starting_structure": "a measured one from the Crystallography Open Database"}, "the_guest's_place_in_r²SCAN_as_fractions_of_the_cell": [0.33, 0.665, 0.999], "nearby_atoms_in_r²SCAN_in_Å_from_the_guest_with_x_along_a_and_y_in_the_plane_of_a_and_b": [["Co", 0.0, 0.0, 0.0], ["N", -1.59, -0.92, -0.57], ["N", 1.61, -0.9, -0.6], ["N", 0.02, 1.85, -0.6], ["N", 0.0, 0.0, 1.97], ["Al", -1.54, -0.89, -2.48], ["Al", 1.56, -0.89, -2.49], ["N", 0.01, 0.0, -3.07], ["Al", 0.01, 1.8, -2.49], ["Al", 1.56, -0.9, 2.5], ["Al", 0.0, 1.8, 2.5], ["Al", -1.56, -0.9, 2.51], ["Al", -1.54, 2.7, 0.02], ["Al", 1.56, -2.69, 0.02], ["Al", -3.11, 0.01, 0.02], ["Al", -1.55, -2.7, 0.02], ["Al", 3.13, 0.01, 0.02], ["Al", 1.57, 2.7, 0.02]]}, "notes": {"on all the methods": ["These values are for this defect alone, spread at random, with no clusters or precipitates. The higher concentrations may be far more than the crystal can dissolve.", "Scattering by the defect's spin, or by its hopping between equivalent distortions, is left out.", "Spin–orbit coupling is left out.", "In r²SCAN, the added resistivity at 1e20 per cm³ changes by 1.8% without the finest mesh of wavevectors, by relaxation times, and by 2.7% if the second neighbours' own force constants come from the strain alone.", "The pure crystal's own force constants and scattering rates were calculated once beforehand, in 203 core-hours, which the runs below leave out."]}, "run_times": ["r²SCAN relaxation in VASP, 2 runs (72 to 192 atoms): 993 to 1,167 s each on 32 vCPUs (AMD EPYC, Intel Xeon).", "r²SCAN relaxation in VASP (72 atoms): 138 s on 16 vCPUs (AMD EPYC).", "r²SCAN force constants in VASP, 3 runs (72 atoms): 961 to 2,493 s each on 16 vCPUs (AMD EPYC).", "the change in the force constants, and the supercell's stability, 3 runs: 2 s each on 4 vCPUs (AMD EPYC, Intel Xeon).", "r²SCAN force constants in VASP, 4 runs (192 atoms): 2,293 to 3,274 s each on 32 vCPUs (AMD EPYC, Intel Xeon).", "the T-matrix, and the Boltzmann equation in phono3py, 2 runs: 200 to 281 s each on 16 vCPUs (AMD EPYC, Intel Xeon).", "the scattering's phase shifts, for any resonances, 2 runs: 63 s each on 16 vCPUs (Intel Xeon).", "HSE06 relaxation in VASP (72 atoms): 1,032 s on 16 vCPUs (AMD EPYC).", "HSE06 single point, with the orbitals' phases, in VASP (72 atoms): 294 s on 16 vCPUs (Intel Xeon).", "HSE06 force constants in VASP, 2 runs (72 atoms): 11,053 to 13,762 s each on 16 vCPUs (AMD EPYC, Intel Xeon).", "PBEsol relaxation in VASP (72 atoms): 435 s on 16 vCPUs (AMD EPYC)."]}